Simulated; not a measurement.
{"formula": "CsCu2ICl2", "space_group": "P2_1/m", "property": "lattice thermal conductivity", "of": {"temperature_K": 300}, "method": {"name": "the phonons' Boltzmann equation with three-phonon, four-phonon and isotope scattering, and wave-like tunnelling between branches, on forces from r²SCAN+rVV10", "program": "The DFT code, phono3py 4.13 and FourPhonon 1.3, with our own scripts for the force constants", "known_error": "In our tests near 300 K, some in PBEsol, crystals that were too anharmonic for this method or had imaginary modes came out at 0.3 to 4 times the measured value."}, "notes": ["The crystal is taken as perfectly ordered, and any mixing of its elements on one kind of site, as in a solid solution, would usually lower the conductivity, and greatly if their masses differ widely.", "Wavevectors q are in the reciprocal axes of the conventional cell.", "The values leave out spin–orbit coupling.", "The remaining notes are on the crystal's structure and ground state.", "r²SCAN+rVV10 puts Cu's and Ag's filled d levels too high, so such a compound's gap is typically 1 to 2 eV too narrow, and can close."], "caution": "Some of these results are doubtful; see the notes after them.", "values": {"conductivity_W_per_m_K": null}, "structure": {"cell": {"a": 7.481, "b": 5.538, "c": 8.487, "beta": 110.19}, "sites": [["Cs", "2e", 0.1654, 0.25, 0.3586], ["Cu", "4f", 0.3878, 0.5088, 0.8501], ["I", "2e", 0.7015, 0.25, 0.9151], ["Cl", "2e", 0.1226, 0.25, 0.7494], ["Cl", "2e", 0.6393, 0.25, 0.3839]], "relaxed_in": "r²SCAN+rVV10", "starting_structure": "a calculated one from the Materials Project"}, "ground_state": {"method": "r²SCAN+rVV10", "program": "dft", "energy_above_hull_meV_per_atom": 0, "magnetic_order": "none"}, "notes_on_the_results": {"notes": ["The conductivity isn't settled, since in displacements as large as thermal motion's at 300 K the cubic forces are 34.7% of the harmonic ones, and we trust force constants of the lattice at rest only up to 30%. The fitted force constants give no imaginary phonon.", "Its phonons' widths are on average 48.7% of their frequencies, counting none as over 100%, where we trust this perturbation theory only up to 8%. Without four-phonon scattering, whose calculated rates are unsure once they are so high, the mean width would be 26.5%. The solution itself came to 0.22 W/(m K), as a mean over directions. That and the figures below may be far off, and count as no values. In our tests, crystals that were too anharmonic mostly came out at 0.4 to 0.9 times their measured conductivities, but CuI at 4 times. The force constants were fitted to the forces in 118 randomly displaced supercells, with Born charges found by perturbation theory with r²SCAN.", "By direction, the solution came to 0.21 W/(m K) along a, 0.24 along b and 0.21 along c, and its principal values are 0.20, 0.23 and 0.24. The lowest lies 32° from a.", "The heat capacity is 1.46 MJ/(m³ K). In displacements as large as classical thermal motion's, the cubic forces are 35% of the harmonic ones. The strongest bonds set that figure, which says little of a loosely held atom. Over all the modes, most of which carry little heat, the phonons' widths are on average 48.7% of their frequencies, and would be 26.5% without four-phonon scattering. Four-phonon collisions make 53% of the scattering of those that carry the heat.", "Half of the heat is carried by phonons below 16 cm⁻¹, and nine tenths below 115, in a spectrum that reaches 246 and whose widest gap runs from 209 to 223. Half is carried by free paths of over 5.3 nm, in modes that hold 0.16% of the heat capacity. Half is carried by phonons that are faster than 1.6 km/s, and half by those that live longer than 2.7 ps. These medians follow whichever modes still carry the heat, so more scattering can raise them.", "By frequency, in steps of 20 cm⁻¹ from zero, the shares of the heat are 60, 14, 7, 3, 2, 6, 3, 0 and 3%, with 3% above 180. By branch, counted from the lowest at each wavevector, the first 6 carry 10, 43, 19, 1, 1 and 1%, and the other 30 together 25%.", "These are the 8 modes with the largest shares of the heat on this mesh of 693 wavevectors, each with its number of equivalent wavevectors, its frequency, speed and lifetime, and their joint share: branch 3 at q = (0, 0, 1/7), ×2, 13 cm⁻¹, 2.3 km/s, 12 ps, 8.6%; branch 2 at q = (1/9, 0, 0), ×2, 9 cm⁻¹, 1.7 km/s, 24 ps, 8.5%; branch 2 at q = (0, 0, 1/7), ×2, 11 cm⁻¹, 1.8 km/s, 14 ps, 6.2%; branch 2 at q = (0, 1/11, 0), ×2, 10 cm⁻¹, 1.8 km/s, 9.3 ps, 4.2%; branch 3 at q = (1/9, 0, 0), ×2, 13 cm⁻¹, 2.4 km/s, 5.5 ps, 3.7%; branch 2 at q = (1/9, 1/11, 0), ×4, 11 cm⁻¹, 1.6 km/s, 5.6 ps, 3.1%; branch 2 at q = (1/9, 0, −1/7), ×2, 10 cm⁻¹, 1.6 km/s, 8.1 ps, 2.6%; branch 2 at q = (2/9, 0, 0), ×2, 18 cm⁻¹, 1.6 km/s, 8.0 ps, 1.9%. The modes nearest Γ also stand for the longer waves that the mesh misses, so their shares, and those of the lowest frequencies, depend on the mesh. The four-phonon rates are sampled at random, so the lifetime and share of a mode that is scattered mostly that way can be far off.", "It would be 57% higher without four-phonon scattering, the same with one isotope of each element, and the same by relaxation times. Tunnelling between modes gives 77% of it, or 0.17 W/(m K), which is left out of the shares of the heat above. Our own correction for the longest sound waves, which phono3py's mesh samples poorly, gives 4% of the conductivity. In grains of 100 nm, whose walls scatter every phonon, it is 0.22 W/(m K), or 100% as much. That includes 0.17 W/(m K) of tunnelling, which was calculated again with the walls' scattering added to the modes' widths. Of the heat in those grains, tunnelling aside, half is carried below 18 cm⁻¹ and nine tenths below 119, and the lowest three branches carry 69%. With tunnelling, the conductivity within such a grain is 0.20 W/(m K) along a, 0.23 along b and 0.20 along c. Tunnelling isn't calculated again for the mean values without four-phonon scattering and with one isotope of each element, but is held at 0.17 W/(m K).", "By the fitted force constants, the lowest optical mode at Γ is 36 cm⁻¹, with 30% of its kinetic energy on Cu, 27% on Cs, 27% on I and 16% on Cl; and the lowest mode of the waves that double the cell, at q = (0, 1/2, 1/2), is 11 cm⁻¹, with 42% of its kinetic energy on Cu, 30% on I and 20% on Cs. Under 40 cm⁻¹ the fit can be off by tens of cm⁻¹, and can hide a weak instability. A mode can be low because its atoms are heavy, so these shares needn't show which atom is held most loosely.", "At 300 K its phonons are strongly damped. Heat then also shifts their frequencies, which is left out, and can change the value by a third or more.", "In its harmonic spectrum, by frozen waves, a mode at Γ or on the zone's boundary is too soft, beside the calculation's noise, to be sure of its frequency or that it's real."]}, "run_times": {"this_property": ["Drawing of randomly displaced supercells: 2 s on 4 vCPUs (AMD EPYC).", "r²SCAN+rVV10 single point, 106 runs: from 6 s (60 atoms, 2 k-points) to 23 s (60 atoms, 6 k-points) on 16 vCPUs (AMD EPYC), summing to 22 min.", "r²SCAN+rVV10 single point, 16 runs: from 19 s to 24 s (both of those: 36 atoms, 4 k-points) on 4 vCPUs (AMD EPYC), summing to 5.6 min.", "r²SCAN DFPT permittivity and Born charges with their ground state (12 atoms, 48 k-points, further k-points of its own for the field's response): 28 s on 16 vCPUs (AMD EPYC).", "phono3py and FourPhonon, phonon Boltzmann transport with three-phonon scattering and randomly sampled four-phonon processes, after a fit of force constants to given forces (12 atoms, 693 three-phonon q-points): 5.2 min on 16 vCPUs (Intel Xeon).", "Together these used 7.6 vCPU-hours."]}}